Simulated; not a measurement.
{"formula": "C6H6AgNO3S", "space_group": "P2_1/c", "property": "point defect", "of": {"defect": "N vacancy"}, "method": {"name": "r²SCAN+rVV10 supercell at one k-point, searched from several starting structures in PBEsol, corrected for its size, and set against HSE06's band edges", "program": "VASP 6.6.1, with our DFT code for the band edges and the permittivity, and pydefect 0.10.1 for the correction", "known_error": "Seven anion vacancies' levels were 0.6 eV from measured ones on average; formation energies were 0.5 eV off for Schottky and Frenkel pairs, nearly all in halides, and a like calculation of neutral oxygen vacancies was 0.8 eV off."}, "notes": ["Charges from +3 to −1 were calculated, in a supercell of 72 atoms whose images lie 8.8 Å apart. There, at one mean-value k-point, away from Γ, VASP relaxed 14 defect structures with PBEsol, and then, with r²SCAN+rVV10, the best at each charge that the defect held. A relaxation stops, often at its first step in the second functional, once it is predicted to gain under 4 meV more in the first or 8 meV in the second, and that gain is counted. One that runs out of steps may have up to 50 meV left. The size correction (after Kumagai and Oba) uses a static permittivity of 4.2 to 5.2 by axis.", "Only the nearest neighbours are listed, so longer bonds may be left out.", "The remaining notes are on the crystal's structure and ground state.", "r²SCAN+rVV10 puts Cu's and Ag's filled d levels too high, so such a compound's gap is typically 0.6 to 1.1 eV too narrow, and can close."], "caution": "Some of these results are doubtful; see the notes after them.", "structure": {"cell": {"a": 9.104, "b": 8.778, "c": 9.383, "beta": 100.9}, "sites": [["Ag", "4e", 0.0398, 0.2173, 0.1153], ["C", "4e", 0.3257, 0.093, 0.6258], ["C", "4e", 0.3716, 0.615, 0.7571], ["C", "4e", 0.3812, 0.0334, 0.7633], ["C", "4e", 0.4224, 0.1648, 0.5476], ["C", "4e", 0.4265, 0.676, 0.8941], ["C", "4e", 0.4674, 0.5433, 0.6793], ["O", "4e", 0.1067, 0.5046, 0.7608], ["O", "4e", 0.1247, 0.7263, 0.2069], ["O", "4e", 0.1652, 0.5822, 0.5285], ["N", "4e", 0.1712, 0.0803, 0.5673], ["H", "4e", 0.127, -0.0101, 0.613], ["H", "4e", 0.1519, 0.0657, 0.4573], ["H", "4e", 0.3053, 0.522, 0.3231], ["H", "4e", 0.3513, 0.7319, 0.9546], ["H", "4e", 0.3789, 0.2103, 0.4403], ["H", "4e", 0.4221, 0.4945, 0.5744], ["S", "4e", 0.1792, 0.6202, 0.6827]], "relaxed_in": "r²SCAN+rVV10", "starting_structure": "a measured one from the Crystallography Open Database"}, "values": {"stable_charges": null, "transition_levels": null, "formation_energy_with_fermi_level_at_valence_band_top_eV": null, "formation_energy_with_fermi_level_in_mid_gap_eV": null}, "ground_state": {"method": "r²SCAN+rVV10", "program": "our DFT code", "energy_above_hull_meV_per_atom": 235, "magnetic_order": "none"}, "notes_on_the_results": {"notes": ["The band edges are HSE06's, by our DFT code, 4.2 eV apart. Aligned by the mean electrostatic potential, HSE06's valence-band top lies 0.51 eV below r²SCAN+rVV10's, and its conduction-band bottom 0.41 eV above r²SCAN+rVV10's, whose gap is 3.30 eV with the supercell's settings. Unless it is said below, a deep level stays put while those edges move, so its depth changes by that edge's shift.", "The defect's levels aren't settled, since at a charge of +3 the whole cell rearranged. Started from the same rearrangement, the perfect supercell gains nothing that matters in PBEsol, so the rearrangement is the defect's own, and reaches too far for this cell.", "The study goes on without counting those runs of the defect, so none of the numbers below is settled. That leaves no calculated state at a charge of +3, though one there may be stable. It may lie far lower, so any formation energy below may be far too high, and any charge beyond those that were calculated is a guess. As the Fermi level rises through the gap, the defect's charge goes from +1 to −1. (+1/−1) lies 2.31 eV above the valence-band top and 1.92 eV below the conduction-band bottom. It takes more than one electron at once (negative U), and there the charge 0 lies 0.61 eV higher.", "At a charge of +1, one H atom nearby moves 1.1 Å, into the empty site, and then has 1 C at 1.11 Å, while one other H atom moves 0.9 Å away from the site, and 4 atoms have between them formed 1 H–O bond of 0.98 Å and 1 C–H bond of 1.11 Å. At a charge of −1, one H atom nearby moves 1.1 Å, and then has 1 H at 0.75 Å, while 2 other H atoms move 0.7 to 1.1 Å.", "Formation energy, not settled: 2.53 eV with the Fermi level in mid-gap (0.42 eV at the valence-band top and 0.81 eV at the conduction-band bottom), with a chemical potential, counted from the element at 0 K, of −0.46 eV for N, in equilibrium with elemental C, solid H₂O from the Materials Project, solid (NH₄)₄(CO₃)(HCO₃)₂·H₂O from the Materials Project and solid NH₄HCO₃ from the Materials Project. By these energies the crystal can't form from H₂, N₂ and O₂ at 1000 K and 1 bar (−0.71 eV for H, −1.03 eV for N and −1.10 eV for O), so, of the growths that its competing phases allow, the one that needs the least of those gases is taken, whether or not it is the best. These energies put the crystal 235 meV per atom above its competing phases of other formulas, so it is taken as level with them, which narrows the chemical potentials' range or fixes them.", "At a charge of +3 at least one starting structure didn't settle, or rearranged the whole cell, and is left out."]}, "run_times": {"this_property": ["Our DFT code, r²SCAN single point, 2 runs (72 atoms): 11 s (18 k-points) and 20 s (60 k-points) on 16 vCPUs (AMD EPYC).", "Our DFT code, r²SCAN single point with band energies, 5 runs (72 atoms): from 12 s (24 k-points, bands at 4 k-points) to 28 s (18 k-points, bands at 47 k-points) on 16 vCPUs (AMD EPYC), summing to 1.8 min.", "Our DFT code, HSE06 single point with band energies (72 atoms, 8 k-points, bands at 1 k-point): 2.1 min on 32 vCPUs (Intel Xeon).", "Our DFT code, r²SCAN DFPT Γ-point phonons, permittivity and Born charges with their ground state (72 atoms, 18 k-points, further k-points of its own for the field's response): 3.9 min on 16 vCPUs (AMD EPYC).", "pydefect, finite-size charge corrections, 16 runs: 2 to 4 s each on 4 vCPUs, summing to 35 s.", "Its runs, timed or not, include those on the perfect crystal, and any on an element, but not those behind its hull of competing phases."]}}